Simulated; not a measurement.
{"formula": "LaAlGe", "space_group": "I4_1md", "property": "dilute substitutional solute", "of": {"solute": "Y"}, "method": {"name": "r²SCAN supercell, relaxed in a fixed cell and corrected for its strain", "program": "dft", "known_error": "In pure non-magnetic metals, plain r²SCAN missed 22 measured heats of solution by 0.13 eV on average and up to 0.5, 32 changes of volume by 0.6 Å³ and up to 3.8, with transition metals' the worst, and 18 bindings with a vacancy by 0.07 eV and up to 0.2, and all three heats at saturation were 0.3 to 0.7 eV too high; no compound was checked."}, "notes": ["One atom of Y took the place of one of La or Al or Ge in a supercell of 54 atoms that repeats every 11.9 Å, and the atoms were relaxed in the fixed cell. Each of three unlike sites was calculated."], "values": {"replaces": "La", "heat_of_solution_from_its_element_eV": -1.65, "chemical_potential_of_the_replaced_atom_for_that_heat_from_its_element_eV": -2.07, "heat_of_solution_at_saturation_eV": 0.19, "change_of_volume_Å3_per_solute_atom": -7.6}, "structure": {"cell": {"a": 4.377, "c": 14.759}, "sites": [["La", "4a", 0, 0, 0], ["Al", "4a", 0, 0, 0.4167], ["Ge", "4a", 0, 0, 0.5837]], "relaxed_in": "r²SCAN", "starting_structure": "a measured one from the Crystallography Open Database"}, "ground_state": {"method": "r²SCAN", "program": "dft", "energy_above_hull_meV_per_atom": 0, "magnetic_order": "none"}, "notes_on_the_results": {"notes": ["Its heat of solution on La is −1.65 eV, counted from hcp Y (space group P6_3/mmc, ferromagnetic in r²SCAN, unlike the real metal; the moments lower that metal by about 40 meV per Y atom), so dissolving it gives off heat. That is for the growth of the host that favours the solute most, with a chemical potential, counted from the element at 0 K, of −2.07 eV for La, in equilibrium with solid LaAl₂Ge₂ from the Materials Project. The heat would be 1.04 eV on Al and 2.37 eV on Ge, in the growth that favours each. So those differences needn't be site preferences. The Y prefers the site of La to that of Al by 3.21 eV where the host is grown poorest in La, the site of La to that of Al by 1.77 eV where it is poorest in Al, and the site of La to that of Al by 1.58 eV where it is poorest in Ge. At saturation the heat on La is 0.19 eV, with chemical potentials, counted from the elements at 0 K, of −1.31 eV for Y and −1.54 eV for La, in equilibrium with solid YAlGe from the Materials Project. The higher the heat at saturation, the less dissolves.", "With the Y on La, relaxing moves the nearest atoms: 6 Ge by 0.03 Å inwards; 6 Al by 0.04 Å inwards. The Y stays on the site, and as nearest neighbours has 6 Al at 3.26 to 3.29 Å and 6 Ge at 3.26 to 3.31 Å. By the cell's stress and the host's bulk modulus, each atom of Y would shrink the crystal by 7.6 Å³, or 32% of a mean atom's volume. This state has no moments, and no run started with one on the solute.", "On Al the Y would change the volume by +18.3 Å³, ends 0.59 Å off the site, and has 3 Ge at 2.71 Å and 3 La at 3.14 Å. On Ge it would change the volume by +18.4 Å³, ends 1.43 Å off the site, and has 3 La at 2.85 to 2.95 Å, 3 Al at 2.87 Å and 1 Ge at 3.04 Å.", "No site between the atoms was calculated. Each cell was relaxed again after the Y had been pushed 0.3 Å off its place, so that no symmetry could hold it. That lowered the cell's energy by 0.09 eV for the lone Y on Al and 1.03 eV for the lone Y on Ge, and the results above are for those forms. A lower form may still have been missed. Zero-point motion and the entropy of vibrations are left out."]}, "run_times": {"this_property": ["Choice of a supercell: 2 s on 16 vCPUs (AMD EPYC).", "r²SCAN single point, 3 runs (6 atoms, 1,125 k-points): 16 to 19 s each on 4 vCPUs (AMD EPYC), summing to 51 s.", "r²SCAN single point, 5 runs (54 atoms, 5×5×5 k-mesh): 1.8 to 3.8 min each on 16 vCPUs (AMD EPYC), summing to 13 min.", "r²SCAN relaxation in a fixed cell, 11 runs (54 atoms, 16 k-points): from 31 s (4 steps) to 1.7 min (10 steps) on 16 vCPUs (AMD EPYC), summing to 9.8 min.", "Together these used 6.1 vCPU-hours.", "Its runs, timed or not, include those on the perfect crystal, but not any shared ones behind its elements' energies and its competing phases."]}}